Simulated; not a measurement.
{"material": "amorphous Hf₇₂Si₂₈ oxide", "family": "amorphous high-κ oxides", "design": {"base": "Hf", "second": "Si", "second_percent": 28, "third": null, "third_percent": 0, "fourth": null, "fourth_percent": 0, "nitrogen": 0}, "nominal_atomic_percent": {"Hf": 24.0, "O": 66.67, "Si": 9.33}, "method": "One cell of this glass, which learned potentials quenched from the melt and DFT then relaxed. One cell's values scatter about the glass's. Springs kept the hot anions from pairing. So fast a quench leaves more disorder than a real glass has, and the composition may really crystallise or unmix. VASP then calculated the cells in r²SCAN+rVV10 at one k-point, without spin. A cell counts as relaxed if no force is over 0.15 eV/Å. A learned potential proposes how the ions follow a strain or a field, and directions in which it slides are pinned. That can leave one cell's modulus a fifth too high. The moduli are Voigt's averages, an upper bound. Neighbours are counted within 1.32 times the cation's usual distance to its three nearest anions, and their means are over the cations. The mean bond length averages each kind of bond's median. The formation energy is from the elements' crystals and molecules, whose runs had their own cutoff and k-meshes, with no correction. The electrons' responses are plain r²SCAN's. The spectrum is of independent electrons on a finer mesh, with the empty bands raised by HSE06's shift. Tauc's line is fitted where α is 30,000 to 200,000 per cm, and no gap is given where it ends well below the cells' lowest transitions. The index is at 633 nm, from ε∞ in a finite field, with that spectrum's dispersion.", "check_against_measurements": {"summary": "Against measurements on dense films and bulk glasses of oxides and oxynitrides, this method's mean error, and its root-mean-square error in a change, were: density 1% low and 5% (45 cases); Young's modulus 18% low and 21% (29 cases); index 1% high and 3% (34 cases); dielectric constant κ 3% low and 37% (76 cases); Tauc gap 13% low and 23% (31 cases, and 1 with no value). Over amorphous materials of all sorts, they were 1% high and 2% for 50 bond lengths, and 1% high and 13% for 53 coordination numbers. No formation energy or thermal conductivity was compared.", "properties": {"density": {"bar": "met", "least_change_taken_as_resolved": "12%"}, "Young's modulus": {"bar": "missed, with an error in a change of 21% (23% among films), against a bar of 11% and 64% for predicting no change", "least_change_taken_as_resolved": "26%"}, "refractive index": {"bar": "missed, with an error in a change of 4.1% among films, against a bar of 3.5% and 19% for predicting no change", "least_change_taken_as_resolved": "7%"}, "dielectric constant κ": {"bar": "missed, with an error in a change of 37% (45% among films), against a bar of 15% and 90% for predicting no change", "least_change_taken_as_resolved": "57%"}, "Tauc gap": {"bar": "missed, with an error in a change of 23%, against a bar of 9% and 39% for predicting no change", "least_change_taken_as_resolved": "26%"}, "mean bond length": {"bar": "missed, with an error in a change of 2.7% among films, against a bar of 2% and 22% for predicting no change", "least_change_taken_as_resolved": "4%"}, "mean coordination number": {"bar": "missed, with an error in a change of 13% (15% among films), against a bar of 10% and 69% for predicting no change", "least_change_taken_as_resolved": "17%"}}}, "atoms_in_the_cell": {"Hf": 24, "O": 66, "Si": 9}, "density_g_per_cm3": 7.879, "youngs_modulus_gpa": 122.321, "mean_coordination": 5.818, "mean_bond_length_angstrom": 2.019, "formation_energy_ev_per_atom": -3.504, "static_dielectric_constant": 15.677, "refractive_index": 1.984, "tauc_gap_ev": 5.64, "bulk_modulus_gpa": 107.8, "shear_modulus_gpa": 46.656, "electronic_dielectric_constant": 3.837, "hse06_gap_between_levels_at_gamma_ev": 5.526, "failures": [], "structure_from_the_learned_potential": {"cubic_cell_side_angstrom": 10.606, "positions_angstrom": {"Hf": [[6.014, 10.306, 8.231], [0.922, 9.373, 10.039], [6.816, 2.817, 9.047], [10.257, 0.968, 2.29], [7.159, 7.585, 7.323], [2.278, 0.435, 6.843], [2.531, 5.898, 4.113], [4.144, 5.153, 7.49], [2.408, 2.661, 3.763], [1.14, 3.977, 6.315], [4.173, 8.349, 6.35], [2.851, 0.549, 1.427], [8.453, 4.003, 2.224], [1.466, 9.227, 4.093], [8.327, 9.707, 4.435], [9.966, 9.753, 7.316], [6.774, 0.711, 1.246], [9.292, 6.447, 5.099], [8.334, 8.887, 10.464], [4.893, 0.169, 3.852], [3.777, 8.181, 9.486], [0.921, 6.466, 8.317], [0.895, 6.795, 1.407], [0.791, 3.559, 0.491]], "O": [[3.972, 9.933, 7.695], [7.457, 2.89, 5.417], [1.791, 7.418, 10.144], [10.073, 5.443, 9.417], [7.4, 4.682, 8.938], [7.75, 7.748, 3.908], [5.575, 8.281, 8.586], [10.379, 8.118, 8.45], [2.867, 7.685, 4.923], [8.928, 5.135, 3.74], [6.018, 6.022, 2.834], [1.253, 4.355, 4.224], [1.471, 9.88, 8.242], [8.661, 10.59, 1.357], [5.138, 1.324, 9.331], [4.274, 3.723, 9.306], [0.328, 5.987, 6.338], [7.979, 7.127, 9.355], [8.993, 8.449, 5.951], [7.942, 9.391, 8.123], [1.975, 4.713, 8.046], [1.401, 2.495, 2.045], [5.088, 1.65, 5.19], [6.13, 9.156, 6.164], [2.94, 9.811, 10.408], [2.921, 1.916, 7.996], [8.611, 2.156, 8.757], [4.938, 0.025, 1.688], [4.915, 4.594, 1.008], [8.837, 0.601, 5.739], [0.12, 1.111, 7.407], [5.478, 3.643, 7.045], [6.925, 2.449, 0.375], [2.339, 4.902, 0.339], [9.824, 10.548, 9.435], [0.852, 9.705, 5.875], [4.585, 7.902, 0.676], [8.029, 6.048, 6.461], [3.086, 4.972, 5.832], [1.535, 0.593, 3.406], [10.042, 9.778, 3.495], [7.28, 8.085, 1.372], [9.94, 3.211, 6.068], [3.875, 1.649, 2.945], [6.877, 0.14, 3.456], [2.885, 7.349, 7.692], [1.988, 2.196, 5.636], [5.22, 8.348, 3.181], [3.005, 6.718, 2.267], [9.626, 2.667, 1.206], [0.761, 7.26, 3.434], [10.189, 8.184, 0.674], [3.903, 4.366, 3.402], [6.783, 10.209, 10.183], [2.958, 2.068, 0.099], [6.594, 1.414, 7.323], [6.534, 3.514, 2.781], [5.299, 6.613, 6.658], [8.166, 5.264, 0.73], [0.033, 5.112, 1.576], [2.903, 9.242, 2.494], [3.396, 10.088, 5.163], [0.509, 2.478, 9.509], [0.882, 0.119, 0.923], [9.269, 2.175, 3.688], [4.215, 6.079, 9.436]], "Si": [[5.333, 4.557, 2.566], [3.964, 8.057, 2.113], [3.875, 4.881, 10.46], [6.65, 7.505, 2.732], [3.745, 2.133, 9.319], [10.06, 1.514, 8.836], [8.93, 2.22, 5.295], [6.099, 2.435, 6.139], [8.447, 5.593, 9.778]]}}, "structure_relaxed_by_dft": {"cubic_cell_side_angstrom": 10.563, "positions_angstrom": {"Hf": [[6.005, 10.285, 8.22], [0.926, 9.349, 10.019], [6.767, 2.827, 8.999], [10.211, 0.932, 2.324], [7.17, 7.543, 7.263], [2.277, 0.422, 6.804], [2.498, 5.861, 4.11], [4.117, 5.185, 7.465], [2.427, 2.649, 3.789], [1.129, 3.929, 6.34], [4.208, 8.328, 6.305], [2.824, 0.569, 1.431], [8.461, 3.958, 2.184], [1.448, 9.158, 4.078], [8.219, 9.651, 4.48], [9.929, 9.704, 7.295], [6.746, 0.724, 1.251], [9.273, 6.406, 5.055], [8.319, 8.87, 10.425], [4.871, 0.16, 3.829], [3.758, 8.169, 9.434], [0.926, 6.464, 8.27], [0.906, 6.711, 1.371], [0.844, 3.486, 0.493]], "O": [[3.98, 9.93, 7.636], [7.387, 2.877, 5.377], [1.812, 7.4, 10.086], [10.041, 5.468, 9.378], [7.392, 4.668, 8.878], [7.74, 7.687, 3.895], [5.533, 8.26, 8.456], [10.324, 8.101, 8.46], [2.876, 7.637, 4.905], [8.891, 5.092, 3.713], [5.997, 5.978, 2.846], [1.235, 4.302, 4.242], [1.504, 9.814, 8.221], [8.621, 10.53, 1.347], [5.095, 1.337, 9.345], [4.249, 3.736, 9.277], [0.355, 5.964, 6.309], [7.933, 7.117, 9.299], [8.934, 8.381, 5.97], [7.909, 9.382, 8.097], [1.976, 4.715, 8.056], [1.427, 2.453, 2.08], [4.981, 1.689, 5.154], [6.158, 9.148, 6.034], [2.942, 9.802, 10.376], [2.904, 1.93, 7.944], [8.526, 2.085, 8.658], [4.919, 0.014, 1.678], [4.895, 4.56, 1.022], [8.778, 0.605, 5.739], [0.148, 1.088, 7.368], [5.432, 3.667, 7.017], [6.943, 2.463, 0.366], [2.323, 4.927, 0.363], [9.804, 10.523, 9.405], [0.853, 9.619, 5.865], [4.585, 7.89, 0.658], [8.028, 5.984, 6.434], [3.054, 4.928, 5.827], [1.52, 0.558, 3.417], [9.955, 9.721, 3.533], [7.268, 8.033, 1.362], [9.866, 3.204, 6.086], [3.872, 1.643, 2.906], [6.852, 0.171, 3.44], [2.913, 7.3, 7.633], [1.951, 2.162, 5.632], [5.213, 8.315, 3.172], [3.003, 6.689, 2.262], [9.63, 2.605, 1.178], [0.747, 7.178, 3.422], [10.17, 8.134, 0.674], [3.897, 4.335, 3.417], [6.736, 10.155, 10.16], [2.853, 2.114, 0.079], [6.488, 1.421, 7.275], [6.529, 3.458, 2.767], [5.32, 6.586, 6.588], [8.133, 5.257, 0.726], [0.039, 5.025, 1.573], [2.879, 9.206, 2.475], [3.373, 10.033, 5.128], [0.455, 2.574, 9.382], [0.868, 0.151, 0.922], [9.23, 2.179, 3.677], [4.224, 6.09, 9.417]], "Si": [[5.33, 4.51, 2.578], [3.956, 8.031, 2.096], [3.865, 4.894, 10.438], [6.637, 7.452, 2.717], [3.704, 2.153, 9.28], [10.005, 1.526, 8.772], [8.866, 2.223, 5.284], [6.016, 2.457, 6.095], [8.416, 5.591, 9.732]]}}, "run_times": ["melt and quench on the learned potential PET-MAD-S 1.6, 6 runs (99 to 102 atoms): 7,144 to 7,754 s each on 4 vCPUs (AMD EPYC).", "r²SCAN+rVV10 relaxation in VASP, 6 runs (99 to 102 atoms): 292 to 1,944 s each on 16 vCPUs (AMD EPYC, Intel Xeon).", "r²SCAN response to a field in VASP, 4 runs (99 to 102 atoms): 719 to 2,173 s each on 16 vCPUs (AMD EPYC, Intel Xeon).", "r²SCAN+rVV10 force constants in VASP, 4 runs (99 to 102 atoms): 537 to 829 s each on 16 vCPUs (AMD EPYC, Intel Xeon).", "r²SCAN+rVV10 elastic constants in VASP, 6 runs (99 to 102 atoms): 877 to 1,887 s each on 16 vCPUs (AMD EPYC, Intel Xeon).", "HSE06 levels in VASP, 4 runs (99 to 102 atoms): 152 to 335 s each on 16 vCPUs (AMD EPYC, Intel Xeon).", "r²SCAN optical spectrum in VASP, 4 runs (99 to 102 atoms): 516 to 755 s each on 16 vCPUs (AMD EPYC, Intel Xeon).", "r²SCAN response to a field in VASP (again, by damped steps, as the Born charges had missed their sum rule) (102 atoms): 1,377 s on 16 vCPUs (Intel Xeon)."]}